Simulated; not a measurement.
{"formula": "CoNi15", "space_group": "P4/mmm", "property": "electric field gradients and quadrupole couplings", "method": {"name": "r²SCAN", "program": "our DFT code", "known_error": "In our tests on 74 crystals, none a known magnet or with a U, 83 quadrupole couplings lay typically 10% from the measured ones, but small ones can be far off, and in four salts with nearly degenerate d orbitals Fe's Mössbauer splittings were mostly 1.6 to 3 times too large."}, "notes": ["The gradients are for atoms at rest. Vzz is the tensor's principal value of largest size. A coupling is the size of eQVzz/h, for the isotope's tabulated quadrupole moment Q (Stone, IAEA, INDC(NDS)-0833, 2021). A site's number counts its element's sites in the structure's order.", "The gradients are those of the magnetic state, whose order, uneven filling of the orbitals or slight distortion can give a site a gradient or an asymmetry that the structure's symmetry forbids. Where it makes a site's atoms differ, the largest is given. An NQR line leaves out the hyperfine field of that order, which would split it.", "The remaining notes are on the crystal's structure and ground state.", "r²SCAN puts the magnetic metals Cr, Fe and Co too low in energy beside many of their compounds, so one that has been made can seem unstable, most of all where that element is among its competing phases.", "r²SCAN can give a metal moments that are too large, or that the real one lacks, and can choose the wrong order."], "caution": "Some of these results are doubtful; see the notes after them.", "values": {"sites": {"Co": {"Vzz_1e21_V_per_m2": -1.52, "asymmetry": 0.0, "Vzz_axis": "along c", "isotope": "59Co", "quadrupole_coupling_size_MHz": 15.5, "highest_NQR_line_MHz": 3.32}, "Ni1": {"Vzz_1e21_V_per_m2": 0.14, "asymmetry": 0.0, "isotope": "61Ni", "quadrupole_coupling_size_MHz": 0.566, "highest_NQR_line_MHz": 0.283}, "Ni2": {"Vzz_1e21_V_per_m2": null}, "Ni3": {"Vzz_1e21_V_per_m2": -1.14, "asymmetry": 0.0, "isotope": "61Ni", "quadrupole_coupling_size_MHz": 4.47, "highest_NQR_line_MHz": 2.24}, "Ni4": {"Vzz_1e21_V_per_m2": 0.34, "asymmetry": 0.72, "isotope": "61Ni", "quadrupole_coupling_size_MHz": 1.32, "highest_NQR_line_MHz": 0.714}, "Ni5": {"Vzz_1e21_V_per_m2": -1.07, "asymmetry": 0.05, "isotope": "61Ni", "quadrupole_coupling_size_MHz": 4.19, "highest_NQR_line_MHz": 2.1}, "Ni6": {"Vzz_1e21_V_per_m2": -0.85, "asymmetry": 0.92, "isotope": "61Ni", "quadrupole_coupling_size_MHz": 3.32, "highest_NQR_line_MHz": 1.88}}}, "structure": {"cell": {"a": 4.923, "c": 6.963}, "sites": [["Co", "1a", 0, 0, 0], ["Ni", "1b", 0, 0, 0.5], ["Ni", "1c", 0.5, 0.5, 0], ["Ni", "1d", 0.5, 0.5, 0.5], ["Ni", "2e", 0, 0.5, 0.5], ["Ni", "2f", 0, 0.5, 0], ["Ni", "8r", 0.2499, 0.2499, 0.2496]], "relaxed_in": "r²SCAN", "starting_structure": "a guess, made by putting other elements into another crystal's structure, and relaxing or resizing it with learned potentials"}, "ground_state": {"method": "r²SCAN", "program": "our DFT code", "energy_above_hull_meV_per_atom": 5, "magnetic_order": "ferromagnetic"}, "notes_on_the_results": {"notes": ["In 10²¹ V/m², Vzz comes out as −0.23 (asymmetry 0.00) at Ni2. That isn't given as a value, since it changes much with the k-points.", "By Löwdin's projections, Co's d orbitals hold 7.73 electrons, and dxy + dx²−y² − (dxz + dyz)/2 − dz² is −0.05, with z along the axis of Vzz. These counts move charge from anions to cations, so they compare only between sites with like neighbours, and to about 0.03 electron. A positive imbalance makes Vzz more positive, but uneven p orbitals, which aren't counted, often outweigh it.", "The gradient at Ni1, Ni3, Ni4, Ni5 and Ni6 is less sure than the known error says. In our repeats of gradients over 0.3 × 10²¹ V/m² that passed our other checks, our DFT code's and VASP's sizes differed by over a quarter at 17 of 48 sites of Ni and 12 of 44 of Ir, against 4% of all others.", "At Ni1, Ni3, Ni4, Ni5 and Ni6, a coarser mesh of k-points may change the gradient by up to a quarter, or by 0.04 × 10²¹ V/m² where it is small.", "Where the asymmetry is near 1, Vzz's sign and axis say little.", "The remaining notes are on the crystal's structure and ground state.", "The crystal's relaxation began in space group Pm-3m with 16 atoms in the primitive cell, and didn't keep that symmetry."]}, "run_times": {"this_property": ["Our DFT code, r²SCAN single point with electric field gradients, 2 runs (32 atoms, spin-polarised): 90 s (144 k-points) and 3.5 min (288 k-points) on 16 vCPUs (AMD EPYC).", "Our DFT code, r²SCAN single point (32 atoms, 432 k-points, spin-polarised): 5.1 min on 16 vCPUs (AMD EPYC).", "Together these used 2.7 vCPU-hours."]}}